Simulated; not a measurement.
{"title": "Pd dissolved in orthorhombic MoN", "series": ["Guests in orthorhombic MoN, between the sites", "Guests in orthorhombic MoN, on the Mo site", "Guests in orthorhombic MoN, on the N site", "Pd in conducting nitrides, between the sites", "Pd in conducting nitrides, on a metal's site", "Pd in conducting nitrides, on a non-metal's site"], "method": "Plane-wave PAW DFT in our DFT code, in a neutral periodic cell of the ideal crystal, of fixed size, at 0 K, with no zero-point energy or spin–orbit coupling. The learned potential PET-OMat-S 1.0 proposed starting structures, and gives none of the values. r²SCAN relaxed them with quicker settings: a 2×2×2 k-mesh, a smearing of 0.2 eV, coarser grids, larger cores for a host's late metals, and plane waves that fade out around 390 eV. r²SCAN's energies are single points at those structures, on a 7×7×6 mesh (interpolated from a coarser one) with that cutoff at 510 eV and a search for lower electronic and magnetic states, and are extrapolated from a smearing of 0.1 eV to none. PBEsol, RPBE and optB86b-vdW gave single points on the coarse mesh, with spin only where r²SCAN has moments and with those structures stretched to each one's own lattice, and take r²SCAN's correction for the mesh.", "definitions": "A solution energy is that of putting one guest atom in the crystal, and is positive where that costs energy. The guest comes from face-centred cubic Pd. A removed host atom goes to a reservoir at either of two limits. Each is where the host meets that pure element (body-centred cubic Mo; N₂ gas) or, if that comes first, where the other element's vacancies cost nothing. Each method has its own limits, which are named as in r²SCAN. These are outer bounds, which ignore antisites, the host's other compounds and any that the guest would form. A relaxation volume is by how much the defect would swell the crystal at a fixed shape (which the bulk modulus also assumes), from the cell's pressure. The strain energy is roughly what that swelling would take off the solution energy, and hasn't been taken off. A route's highest saddle includes the making of any vacancy, and so is its activation energy in equilibrium, along its easiest direction. Routes and sites that aren't listed aren't compared, and may be lower.", "known_errors": "These solution energies haven't been checked against measurements. Interstitials' barriers in compounds haven't been checked against measurements. In compounds, activation energies were on average 51% off the measured ones, and 9 of 10 were too high. That misses our mark for the values. In tests, a final mesh 1.6 times as dense moved 9 solution energies by 0.03 eV on average (0.9% of their size, and 0.06 eV at most). Cells of twice the size moved 15 solution energies by 0.05 eV on average (1.4% of their size, and 0.19 eV at most). VASP in our DFT code's place moved 9 solution energies by 0.01 eV on average (0.3% of their size, and 0.03 eV at most).", "doubts": ["Some of these results are doubtful; see the notes after them."], "host": {"name": "orthorhombic MoN", "structure": "MnP type, a distortion of the NiAs stacking, as a model of the hexagonal δ phase, which is unstable at 0 K in r²SCAN", "space_group": "Pnma (62)", "r²SCAN lattice constants, Å": [5.619, 2.854, 5.016], "r²SCAN bulk modulus, GPa": 355, "supercell": "96 sites, at least 10.24 Å from their images", "formation energy, eV per atom": {"r²SCAN": -0.51, "PBEsol": -0.61, "RPBE": -0.22, "optB86b-vdW": -0.59}, "r²SCAN mean Bader charges, e": {"Mo": 1.48, "N": -1.48}, "r²SCAN chemical potentials, in eV from the pure elements'": {"Mo-rich": {"Mo": 0.0, "N": -1.03}, "N-rich": {"Mo": -1.03, "N": 0.0}}}, "sites": {"on the Mo site": {"solution energy, eV": {"against pure Mo": {"r²SCAN": 2.99, "PBEsol": 2.94, "RPBE": 2.73, "optB86b-vdW": 2.93}, "Mo-rich": {"r²SCAN": 2.99, "PBEsol": 2.94, "RPBE": 2.73, "optB86b-vdW": 2.93}, "N-rich": {"r²SCAN": 1.97, "PBEsol": 1.87, "RPBE": 2.29, "optB86b-vdW": 1.85}}, "agreement": "r²SCAN, PBEsol, RPBE and optB86b-vdW put its value against pure Mo from 2.73 to 2.99 eV, a spread of 9% of r²SCAN's value.", "in r²SCAN": {"guest's nearest atoms' distances, Å": {"N": [2.25, 2.27, 2.27, 2.32, 2.34, 2.46], "Mo": [2.71, 2.71, 2.75, 2.86, 2.9, 2.92]}, "guest's Bader charge, e": 0.38, "guest's Bader volume, Å³": 12.9, "guest's moment, μB": 0.0, "relaxation volume, Å³": 2.3, "those distances in the perfect crystal, Å": {"N": [2.15, 2.18, 2.18, 2.18, 2.18, 2.22], "Mo": [2.65, 2.65]}, "guest's distance from the site, Å": 0.05, "largest move of a host atom, Å": 0.19, "strain energy of the fixed cell, eV": 0.01, "atoms around the guest (x y z from it, Å)": "N 1.31 -1.50 -1.06; N 1.56 0.00 1.65; N 1.33 1.51 -1.05; N -1.59 1.51 0.75; N -1.62 -1.51 0.75; N -1.47 0.01 -1.97; Mo -0.04 -1.52 2.24; Mo -0.03 1.52 2.25; Mo 2.74 -0.02 -0.30; Mo -2.84 0.01 -0.32; Mo -0.05 -2.90 -0.03; Mo -0.05 2.92 -0.03; Mo -0.03 1.50 -2.79; Mo -0.02 -1.48 -2.81; N -1.31 0.00 3.18"}}, "on the N site": {"solution energy, eV": {"against pure N": {"r²SCAN": 6.14, "PBEsol": 5.9, "RPBE": 5.11, "optB86b-vdW": 5.84}, "Mo-rich": {"r²SCAN": 5.12, "PBEsol": 4.69, "RPBE": 4.67, "optB86b-vdW": 4.66}, "N-rich": {"r²SCAN": 6.14, "PBEsol": 5.76, "RPBE": 5.11, "optB86b-vdW": 5.73}}, "agreement": "r²SCAN, PBEsol, RPBE and optB86b-vdW put its value against pure N from 5.11 to 6.14 eV, a spread of 17% of r²SCAN's value.", "in r²SCAN": {"guest's nearest atoms' distances, Å": {"Mo": [2.39, 2.4, 2.4, 2.44, 2.44, 2.46], "N": [2.83, 2.85, 2.86, 2.91, 2.92, 2.98, 3.07]}, "guest's Bader charge, e": -0.78, "guest's Bader volume, Å³": 14.9, "guest's moment, μB": 0.0, "relaxation volume, Å³": 13.4, "those distances in the perfect crystal, Å": {"Mo": [2.15, 2.18, 2.18, 2.18, 2.18, 2.22]}, "guest's distance from the site, Å": 0.04, "largest move of a host atom, Å": 0.38, "strain energy of the fixed cell, eV": 0.21, "atoms around the guest (x y z from it, Å)": "Mo -1.41 1.58 -1.11; Mo -1.39 -0.05 1.95; Mo -1.39 -1.60 -1.13; Mo 1.60 1.63 -0.85; Mo 1.58 -1.66 -0.84; Mo 1.62 -0.09 1.85; N 0.15 1.40 2.46; N -0.01 2.85 -0.03; N -0.01 -2.86 -0.02; N 0.14 -1.44 2.53; N 0.16 1.43 -2.54; N 0.15 -1.48 -2.58; N -2.60 1.42 0.79; N -2.65 -1.45 0.82; N 2.78 -0.02 -1.74; N -2.79 -0.03 -1.75; N 2.95 1.39 0.81; N 3.00 -1.43 0.80"}}, "added, as an interstitial": {"solution energy, eV": {"r²SCAN": 8.09, "PBEsol": 7.66, "RPBE": 7.29, "optB86b-vdW": 7.59}, "agreement": "r²SCAN, PBEsol, RPBE and optB86b-vdW put it from 7.29 to 8.09 eV, a spread of 10% of r²SCAN's value.", "in r²SCAN": {"form": "The guest is on a site of N, 0.04 Å from its centre. Empty or shared site: N (3.4 Å from the guest). An atom of N (2.7 Å from the guest) lies off the sites, 1.35 Å from an atom of N. An atom of N (3.9 Å from the guest) lies off the sites, 1.35 Å from an atom of N.", "guest's nearest atoms' distances, Å": {"Mo": [2.4, 2.41, 2.43, 2.43, 2.44, 2.45], "N": [2.68, 2.83, 2.87, 2.91, 2.91, 2.91, 3.01]}, "guest's Bader charge, e": -0.71, "guest's Bader volume, Å³": 14.7, "guest's moment, μB": 0.0, "relaxation volume, Å³": 22.7, "atoms around the guest (x y z from it, Å)": "Mo 1.44 -1.61 1.07; Mo 1.44 0.08 -1.93; Mo 1.46 1.60 1.09; Mo -1.55 -1.67 0.86; Mo -1.44 1.62 1.12; Mo -1.51 -0.20 -1.92; N -2.16 1.38 -0.78; N 0.04 2.83 0.02; N 0.04 -2.87 0.00; N -0.12 -1.44 2.52; N -0.02 -1.44 -2.53; N -0.13 1.41 -2.55; N 0.00 1.46 2.63; N 2.67 1.44 -0.78; N 2.68 -1.45 -0.85; N -2.77 0.00 1.71; N 2.82 -0.02 1.74; N -2.93 -1.38 -0.78", "strain energy of the fixed cell, eV": 0.59}}}, "compared": {"Mo-rich": {"lowest of these sites": {"r²SCAN": "Mo site", "PBEsol": "Mo site", "RPBE": "Mo site", "optB86b-vdW": "Mo site"}, "each route's highest saddle over the guest on its lowest site, eV": {"as an interstitial": {"r²SCAN": 7.3, "PBEsol": 7.16, "RPBE": 6.85, "optB86b-vdW": 7.06}, "by Mo vacancies": {"r²SCAN": 3.23, "PBEsol": 3.78, "RPBE": 2.77, "optB86b-vdW": 3.62}}, "lowest of these routes": {"r²SCAN": "by Mo vacancies", "PBEsol": "by Mo vacancies", "RPBE": "by Mo vacancies", "optB86b-vdW": "by Mo vacancies"}}, "N-rich": {"lowest of these sites": {"r²SCAN": "Mo site", "PBEsol": "Mo site", "RPBE": "Mo site", "optB86b-vdW": "Mo site"}, "each route's highest saddle over the guest on its lowest site, or in a pair with a vacancy where that lies lower, eV": {"as an interstitial": {"r²SCAN": 8.74, "PBEsol": 8.48, "RPBE": 7.5, "optB86b-vdW": 8.4}, "by Mo vacancies": {"r²SCAN": 2.62, "PBEsol": 2.95, "RPBE": 2.54, "optB86b-vdW": 2.81}}, "such a pair's depth under the lowest site, with its vacancy paid for and with no clusters, eV": {"on Mo sites": {"r²SCAN": 0.42, "PBEsol": 0.24, "RPBE": 0.21, "optB86b-vdW": 0.26}}, "lowest of these routes": {"r²SCAN": "by Mo vacancies", "PBEsol": "by Mo vacancies", "RPBE": "by Mo vacancies", "optB86b-vdW": "by Mo vacancies"}}}, "notes_on_the_results": {"doubts": ["With the quicker settings the perfect supercell distorts by itself, and gains 0.07 eV. Its defects may distort it differently, so their energies are uncertain by about that much.", "The route as an interstitial has doubts, which its own record lists.", "The route by Mo vacancies has doubts, which its own record lists."]}, "run_times": ["r²SCAN relaxation of the perfect supercell, in our DFT code (96 atoms): 48 s on 16 vCPUs (AMD EPYC).", "r²SCAN single points at the full cutoff, on the fine mesh with a search for lower electronic states, and on the coarse mesh, in our DFT code (96 atoms): 607 s on 16 vCPUs (AMD EPYC).", "single points in PBEsol, RPBE, optB86b-vdW, in our DFT code (96 atoms): 63 s on 8 vCPUs (AMD EPYC).", "relaxations of a reference crystal or molecule in each functional, in our DFT code, 8 runs (1 to 8 atoms): 6 to 66 s each on 8 vCPUs (AMD EPYC, Intel Xeon).", "a search for single sites' forms with the learned potential PET-OMat-S 1.0, which only proposes structures, 2 runs (96 atoms): 69 to 74 s each on 4 vCPUs (AMD EPYC).", "r²SCAN relaxations of one site, in our DFT code, 2 runs (96 atoms): 114 to 193 s each on 8 vCPUs (AMD EPYC 9755).", "r²SCAN single points at the full cutoff, on the fine mesh with a search for lower electronic states, and on the coarse mesh, in our DFT code, 10 runs (96 to 97 atoms): 30 to 42 s each on one H100.", "single points in PBEsol, RPBE, optB86b-vdW, in our DFT code, 3 runs (96 to 97 atoms): 11 to 36 s each on one H100.", "a search for forms and paths with the learned potential PET-OMat-S 1.0, which only proposes structures (97 atoms): 934 s on 8 vCPUs (AMD EPYC).", "a stretch of the search for the lowest path, which is many r²SCAN relaxations and elastic bands, in our DFT code (97 atoms): 546 s on one H100."]}